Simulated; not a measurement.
{"formula": "Nd2Ni5B4", "space_group": "C2/m", "property": "Bader charges", "method": {"name": "r²SCAN, with Bader's analysis of the density", "program": "our DFT code", "known_error": "In our tests on ten compounds of lanthanides with 4f in the core, our DFT code's charge on the lanthanide was 0.03 to 0.08 e higher than VASP's, and no other element's differed by more."}, "notes": ["Sites are numbered by element in the order of the structure's list, and are given only where an element's atoms differ by 0.05 e or more.", "A Bader charge is not an oxidation state: in a salt it's usually smaller, and in an alloy it also counts how the atoms share the space.", "Our own script averages the atoms' charges, and gives any maximum of the density on a bond between two like atoms of a non-metal or metalloid to those atoms.", "Electrons between the atoms, as in an electride, count as an atom's unless the density has a maximum there.", "The remaining notes are on the crystal's structure and ground state.", "Nd is calculated as trivalent, with its 4f electrons held in the core, so their moment and levels are left out. Its PAW file is pslibrary's, regenerated with an added f projector that was set by agreement with VASP."], "values": {"mean_charges_e": {"Nd": 1.56, "Ni": -0.23, "B": -0.5}, "charges_of_unlike_sites_e": {"Ni1": -0.37, "Ni2": -0.19, "B1": -0.41, "B2": -0.58}, "mean_basin_volumes_Å3": {"Nd": 18.1, "Ni": 12.8, "B": 8.8}}, "structure": {"cell": {"a": 9.743, "b": 5.074, "c": 6.748, "beta": 125.68}, "sites": [["Nd", "4i", 0.2744, 0, 0.8508], ["Ni", "2a", 0, 0, 0], ["Ni", "8j", 0.0756, 0.2529, 0.3726], ["B", "4i", 0.221, 0, 0.3404], ["B", "4i", 0.4011, 0, 0.3598]], "relaxed_in": "r²SCAN", "starting_structure": "a measured one from the Crystallography Open Database"}, "ground_state": {"method": "r²SCAN", "program": "our DFT code", "energy_above_hull_meV_per_atom": 3, "magnetic_order_without_4f_moments": "none"}, "run_times": {"this_property": ["Our DFT code, r²SCAN single point with Bader charges (11 atoms, 672 k-points): 22 s on 16 vCPUs (AMD EPYC)."]}}